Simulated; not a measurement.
{"formula": "CsOH", "space_group": "Pnma", "property": "point defect", "of": {"defect": "K on Cs's site"}, "method": {"name": "r²SCAN supercell at one k-point, searched from several starting structures in PBEsol, corrected for its size, and set against HSE06's band edges", "program": "VASP 6.6.1, with our DFT code for the band edges and the permittivity, and pydefect 0.10.1 for the correction"}, "notes": ["Charges from +2 to −2 were calculated, in a supercell of 60 atoms whose images lie 9.8 Å apart. There, at one mean-value k-point, away from Γ, VASP relaxed 15 defect structures with PBEsol, and then, with r²SCAN, the best at each charge that the defect held. A relaxation stops, often at its first step in the second functional, once it is predicted to gain under 4 meV more in the first or 8 meV in the second, and that gain is counted. One that runs out of steps may have up to 50 meV left. The size correction (after Kumagai and Oba) uses a static permittivity of 10.5 to 12.3 by axis.", "H₂ and O₂ are taken as no richer than at 1000 K and 1 bar, and all else is at 0 K.", "An electron that might trap itself beside it wasn't sought. Only the nearest neighbours are listed, so longer bonds may be left out. HSE06 often makes so wide a gap too narrow, by a few tenths of an eV or, in the widest, by over 2 eV, so levels may lie further from one edge or both than is given, and one just inside the true gap may be missed. The edges' error also passes into the formation energies of charged states, and of those with a shallow or localised carrier.", "The remaining notes are on the crystal's structure and ground state.", "The gap in r²SCAN is typically 20 to 30% too narrow, by our tests."], "caution": "Some of these results are doubtful; see the notes after them.", "values": {"host_band_gap_eV": 5.43, "stable_charges": [0, -1], "transition_levels": [{"charges": "0/-1", "above_valence_band_eV": 5.25, "below_conduction_band_eV": 0.17}], "formation_energy_with_fermi_level_at_valence_band_top_eV": {"0": 0.23, "-1": 5.49, "-2": 11.05}, "formation_energy_with_fermi_level_in_mid_gap_eV": 0.23, "growth_for_these_energies": {"favours_the_defect": "most", "chemical_potentials_from_elements_at_0_K_eV": {"K": -0.14, "Cs": -0.03}, "in_equilibrium_with": ["solid KOH from the Materials Project"]}, "unpaired_electrons": {"0": 0, "-1": 1}}, "structure": {"cell": {"a": 4.502, "b": 4.332, "c": 11.414}, "sites": [["Cs", "4c", 0.2466, 0.25, 0.1117], ["O", "4c", 0.222, 0.25, 0.844], ["H", "4c", 0.377, 0.25, 0.7849]], "relaxed_in": "r²SCAN", "starting_structure": "a calculated one from the Materials Cloud three-dimensional crystals database, as copied in the data set Massive Atomic Diversity"}, "ground_state": {"method": "r²SCAN", "program": "our DFT code", "energy_above_hull_meV_per_atom": 0, "magnetic_order": "none"}, "notes_on_the_results": {"notes": ["Aligned by the mean electrostatic potential, HSE06's valence-band top lies 0.82 eV below r²SCAN's, and its conduction-band bottom 0.08 eV above r²SCAN's, whose gap is 4.52 eV with the supercell's settings. Unless it is said below, a deep level stays put while those edges move, so its depth changes by that edge's shift.", "At a charge of 0, it has 7 H at 2.84 to 3.76 Å, 7 O at 2.85 to 3.30 Å and 6 Cs at 3.77 to 4.12 Å, where Cs had 7 H at 2.98 to 3.78 Å, 7 O at 3.06 to 3.43 Å and 6 Cs at 3.88 to 4.05 Å. At a charge of −1, with one unpaired electron and 39% of the atoms' spin on one K, it has 3 O at 2.70 Å, 3 H at 3.31 to 3.52 Å and 4 Cs at 3.54 to 4.20 Å, where Cs had 7 H at 2.98 to 3.78 Å, 7 O at 3.06 to 3.43 Å and 6 Cs at 3.88 to 4.05 Å (of which 2 Cs are now 4.27 to 4.78 Å away, 4 O are now 4.18 to 4.38 Å away and 4 H are now 3.30 to 3.49 Å away), and lies 0.8 Å off the site, and 4 H atoms have moved 0.8 Å off their sites. At a charge of +1 the defect has the localised hole. 92% of its orbital is on one O. The O's bond to H, of 0.98 Å, lengthens by 0.56 Å, and its 6 bonds to Cs, of 3.01 to 3.54 Å, change by between −0.15 and +0.26 Å. The O moves 0.24 Å relative to those neighbours. A bond forms between one H and one O, which close from 2.22 to 1.03 Å.", "The following capture's numbers are only for information, and aren't settled, since the energy of one of its two charges isn't. At a charge of +1 the defect can capture an electron from the conduction-band bottom, which frees 4.28 eV. The atoms then move, by 4.5 amu^½ Å in mass-weighted distance, and give 2.01 eV to phonons, so the emission peaks at 2.27 eV. Of that relaxation, 0.45 eV is the correction for the cell's size, mostly for the ions' polarisation beyond it. The motion and its forces are only those within the cell. By the forces that set off that motion, the phonons' mean energy is 80 meV, and so the Huang–Rhys factor is 25. That makes the band 0.94 eV wide at half its height in the cold, and 0.99 eV at 300 K. The two states' parabolas cross 0.64 eV up, which is the classical barrier to capture without light. Any error in HSE06's gap passes into these energies.", "A hole traps itself beside it by 1.15 eV, and in the perfect crystal by 1.10 eV, so the defect hardly binds it, and the energy and levels at a charge of +1 aren't counted.", "These numbers aren't settled, and are only for information. With the Fermi level at the valence-band top, the formation energy came out at −0.92 eV at a charge of +1. A localised carrier's energy is from an orbital of the distorted cell without it, and moves with its band edge from r²SCAN to HSE06. Counted from the valence-band top, the runs put the level (+1/0) at 1.15 eV."], "on_the_method": {"known_error": "This sort of defect wasn't checked systematically, but donors' levels deeper than 0.1 eV were 0.4 eV from measured ones on average, and anion vacancies' 0.6 eV; formation energies were 0.5 eV off for Schottky and Frenkel pairs, nearly all in halides, and a like calculation of neutral oxygen vacancies was 0.8 eV off."}}, "run_times": {"this_property": ["Our DFT code, r²SCAN single point (12 atoms, 48 k-points): 8 s on 4 vCPUs (Intel Xeon).", "Our DFT code, HSE06 single point with band energies (12 atoms, 24 k-points, bands at 1 k-point): 27 s on 16 vCPUs (AMD EPYC).", "Our DFT code, r²SCAN single point with band energies (12 atoms, 96 k-points, bands at 4 k-points): 14 s on 4 vCPUs (Intel Xeon).", "Our DFT code, r²SCAN DFPT Γ-point phonons, permittivity and Born charges with their ground state (12 atoms, 48 k-points, further k-points of its own for the field's response): 19 s on 16 vCPUs (AMD EPYC).", "pydefect, finite-size charge corrections, 20 runs: 2 to 3 s each on 4 vCPUs, summing to 46 s.", "Its runs, timed or not, include those on the perfect crystal, and any on an element, but not those behind its hull of competing phases."]}}